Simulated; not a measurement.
{"formula": "BaYMnO4", "space_group": "Pnma", "property": "refractive index and optical absorption", "method": {"name": "r²SCAN+U by independent particles, moved to HSE06's gap, without excitons, local fields, phonons or spin–orbit coupling", "program": "dft", "known_error": "We have no test on magnets, and in our tests on 54 other crystals with direct gaps over 1.2 eV, it missed the refractive index measured below the gap by 3% on average."}, "notes": ["The onsets share the error of HSE06's gap. In our tests on 44 magnetic insulators of 3d metals, HSE06 missed the measured gap, mostly an edge of absorption, by 0.7 eV on average, and was usually too wide.", "Coordinates of k are in the reciprocal axes of the conventional cell.", "The remaining notes are on the crystal's structure and ground state.", "In our tests on oxides, the gap in r²SCAN with a U missed measured ones by 0.5 eV on average, and was about as often too wide as too narrow.", "r²SCAN+U can choose the wrong magnetic order, or give one to a crystal that really has none."], "caution": "Some of these results are doubtful; see the notes after them.", "values": {"refractive_index_at_long_wavelengths": 2.22, "electronic_permittivity": 4.91, "refractive_index_at_589_nm": 2.14, "refractive_index_at_589_nm_by_polarisation": {"along a": 2.25, "along b": 1.86, "along c": 2.31}, "birefringence_at_long_wavelengths": 0.155, "birefringence_at_589_nm": 0.456, "abbe_number": null, "onset_of_direct_absorption_at_1_per_μm_eV": 1.99, "onset_above_band_gap_eV": 0.0, "onset_of_direct_absorption_at_10_per_μm_eV": 2.0, "direct_absorption_at_589_nm_per_μm": 22, "efficiency_of_an_ideal_solar_cell_0.5_μm_thick_by_direct_absorption_percent": 22.1}, "structure": {"cell": {"a": 13.134, "b": 5.705, "c": 10.243}, "sites": [["Ba", "4c", 0.0852, 0.25, 0.1001], ["Ba", "4c", 0.2881, 0.25, 0.824], ["Y", "4c", 0.0872, 0.25, 0.4872], ["Y", "4c", 0.3601, 0.25, 0.1906], ["Mn", "4c", 0.0341, 0.25, 0.7766], ["Mn", "4c", 0.3104, 0.25, 0.4761], ["O", "4c", 0.2162, 0.25, 0.3263], ["O", "4c", 0.4066, 0.25, 0.6118], ["O", "8d", 0.0015, 0.012, 0.6419], ["O", "8d", 0.1066, 0.0061, 0.867], ["O", "8d", 0.2149, 0.0067, 0.5603]], "relaxed_in": "r²SCAN+U (U = 1.7 eV on Mn)", "starting_structure": "a guess, made by putting other elements into another crystal's structure, and relaxing or resizing it with learned potentials"}, "ground_state": {"method": "r²SCAN+U", "program": "dft", "energy_above_hull_meV_per_atom": 0, "magnetic_order": "antiferromagnetic"}, "notes_on_the_results": {"notes": ["Every transition is moved up by 1.30 eV, which makes the least direct gap 1.99 eV, as in HSE06. That is also its band gap.", "The transition across r²SCAN+U's least direct gap, at a point near k = (0, 0.44, 0), is weak: its Kane energy 2|p|²/m is 0.27 eV, as a mean over polarisations (0.00 along a, 0.82 along b and 0.00 along c). The first transition at that point whose mean Kane energy is 1 eV or more lies 2.37 eV higher. But absorption is strong just above that gap, so the transition across the least direct gap doesn't describe the edge.", "The polarisations' onsets lie close together: their spread, from where one reaches 1 per μm to where all do, is 0.02 eV.", "Up to 9 eV, the mean ε₂, smoothed by 0.1 eV, has peaks of 3.8 at 2.1 eV, 4.0 at 3.4 eV, 2.3 at 4.4 eV and 3.3 at 7.1 eV.", "Light of 589 nm lies above the direct gap, so the index there is the real part of a complex one, which we haven't tested and which can change fast with the wavelength. The mean index doesn't rise from 656 nm to 486, where it is 2.67 and 2.11, so it has no Abbe number.", "The mean indices, the absorption, its onsets and the efficiency are from n and k averaged over the three principal polarisations, whose permittivities are the eigenvalues of the complex tensor. The electronic permittivity is the mean of those eigenvalues in the static limit, and so needn't be the mean index squared. At 589 nm the three polarisations have indices of 1.86, 2.25 and 2.31, and coefficients 4πk/λ of 58, 4.1 and 2.6 per μm. Where the polarisations differ much, a real film or powder can be far from their mean, depending on its grains' size and orientation. Strong transitions at lower photon energies push at least one polarisation's ε₁ near or below zero there. Local fields and those transitions' lifetimes would move and weaken that resonance, so the values at this wavelength are only rough.", "Sunlight (AM1.5G) offers 14.9 mA/cm² above the band gap of 1.99 eV, of which a film 500 nm thick on a mirror, with no reflection at its front, absorbs 14.3. With only the radiative loss of a perfect absorber with that gap, a film's efficiency would be 22.1%. That is as uncertain as the absorption near the edge.", "The shift exceeds the gap that it corrects, so the strength of the absorption near the edge is uncertain. Where that absorption is strong, the index is uncertain too, even at long wavelengths. In a magnet one shift for all transitions is crude, and those within an ion's own shell, which colour many such crystals, are missing."]}, "run_times": {"this_property": ["HSE06 single point with band energies (56 atoms, 8 k-points, bands at 5 k-points, spin-polarised): 96 s on 32 vCPUs (Intel Xeon).", "r²SCAN+U single point with independent-particle optics (56 atoms, 60 k-points, 30-point k-mesh for the optics, 525 bands, k·p interpolation between the k-points, spin-polarised): 8.8 min on 16 vCPUs (Intel Xeon).", "r²SCAN+U single point with independent-particle optics (56 atoms, 60 k-points, 1 k-point for the optics, 191 empty bands, spin-polarised): 5.3 min on 16 vCPUs (Intel Xeon).", "Together these used 4.6 vCPU-hours."]}}